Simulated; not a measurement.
{"formula": "LaOBr", "space_group": "P4/nmm", "property": "formation and cohesive energy", "units": {"formation energy": "eV per atom", "cohesive energy": "eV per atom"}, "notes": ["The measured volume is a single paper's, mostly at room temperature, and other papers' can differ from it by 1 or 2%.", "These energies are for 0 K, without zero-point motion, and without spin–orbit coupling unless their method names it.", "The starting structure is a measured one from the Crystallography Open Database, with 6 atoms in the primitive cell.", "A method without structure_from relaxed the crystal itself. Its time sums all of its runs on this crystal, with any search of magnetic orders. A method with structure_from starts from that ground state, whose runs its time leaves out, and so does one with relaxed_again_from, which then relaxes the crystal by its own method. Runs on elements and free atoms, which many crystals share, are mostly left out too. Machines differ, so like runs' times can differ severalfold. K-points are counted before symmetry."], "caution": "Some of these results are doubtful; see the notes after them.", "calculated": {"the local density approximation": [{"method": "LDA", "program": "our DFT code", "notes": ["Its PAW files were made for PBE, and in tests two programs' LDA formation energies typically differed by 0.01 eV per atom, and by 0.02 in oxides."], "values": {"formation energy": -3.198}, "volume_above_measured_percent": -6.3, "vCPU_hours": 0.03, "longest_run": "Our DFT code, LDA relaxation (6 atoms, 64 k-points, 7 steps): 6 s on 4 vCPUs (AMD EPYC)"}], "GGAs": [{"method": "BLYP", "program": "our DFT code", "caution": "Some of these results are doubtful; see the notes after them.", "values": {"formation energy": -3.098}, "volume_above_measured_percent": 79.0, "vCPU_hours": 0.06, "longest_run": "Our DFT code, BLYP relaxation (6 atoms, 64 k-points, 25 steps): 26 s on 4 vCPUs (Intel Xeon)"}, {"method": "PBE", "program": "VASP 6.6.1", "caution": "Some of these results are doubtful; see the notes after them.", "values": {"formation energy": -2.99}, "volume_above_measured_percent": 15.5}, {"method": "PBE", "program": "our DFT code", "caution": "Some of these results are doubtful; see the notes after them.", "values": {"formation energy": -2.984}, "volume_above_measured_percent": 15.9, "vCPU_hours": 0.037, "longest_run": "Our DFT code, PBE relaxation (6 atoms, 64 k-points, 10 steps): 8 s on 4 vCPUs (AMD EPYC)"}, {"method": "PBEsol", "program": "our DFT code", "values": {"formation energy": -3.036}, "volume_above_measured_percent": -2.8, "vCPU_hours": 0.026, "longest_run": "Our DFT code, PBEsol relaxation (6 atoms, 64 k-points, 7 steps): 6 s on 4 vCPUs (AMD EPYC)"}, {"method": "PBEsol", "program": "VASP 6.6.1", "values": {"formation energy": -3.045}, "volume_above_measured_percent": -3.0}, {"method": "revPBE", "program": "our DFT code", "caution": "Some of these results are doubtful; see the notes after them.", "values": {"formation energy": -2.897}, "volume_above_measured_percent": 45.5, "vCPU_hours": 0.053, "longest_run": "Our DFT code, revPBE relaxation (6 atoms, 50 k-points, 2 steps): 14 s on 4 vCPUs (Intel Xeon)"}, {"method": "RPBE", "program": "our DFT code", "caution": "Some of these results are doubtful; see the notes after them.", "values": {"formation energy": -2.889}, "volume_above_measured_percent": 37.3, "vCPU_hours": 0.039, "longest_run": "Our DFT code, RPBE relaxation (6 atoms, 64 k-points, 13 steps): 10 s on 4 vCPUs (AMD EPYC)"}], "GGAs with dispersion forces": [{"method": "BEEF-vdW", "program": "VASP 6.6.1", "values": {"formation energy": -3.043}, "volume_above_measured_percent": 15.1}, {"method": "optB86b-vdW", "program": "VASP 6.6.1", "values": {"formation energy": -3.144}, "volume_above_measured_percent": -0.8}, {"method": "optB88-vdW", "program": "VASP 6.6.1", "values": {"formation energy": -3.208}, "volume_above_measured_percent": 0.8}, {"method": "PBE+D3", "program": "our DFT code", "values": {"formation energy": -3.054}, "volume_above_measured_percent": -1.2, "vCPU_hours": 0.038, "longest_run": "Our DFT code, PBE+D3 single point (6 atoms, 64 k-points, spin-polarised): 12 s on 4 vCPUs (Intel Xeon)"}, {"method": "rev-vdW-DF2", "program": "VASP 6.6.1", "values": {"formation energy": -3.134}, "volume_above_measured_percent": -0.5}, {"method": "revPBE+D3", "program": "our DFT code", "values": {"formation energy": -3.027}, "volume_above_measured_percent": -1.6, "vCPU_hours": 0.04, "longest_run": "Our DFT code, revPBE+D3 single point with band energies (6 atoms, 64 k-points, bands at 66 k-points): 11 s on 4 vCPUs (Intel Xeon)"}, {"method": "rVV10", "program": "VASP 6.6.1", "values": {"formation energy": -3.133}, "volume_above_measured_percent": 2.8}, {"method": "vdW-DF-cx", "program": "VASP 6.6.1", "values": {"formation energy": -3.106}, "volume_above_measured_percent": -2.4}, {"method": "vdW-DF2", "program": "VASP 6.6.1", "values": {"formation energy": -3.243}, "volume_above_measured_percent": 11.4}, {"method": "vdW-DF3-opt2", "program": "VASP 6.6.1", "values": {"formation energy": -3.155}, "volume_above_measured_percent": -1.5}], "meta-GGAs": [{"method": "LAK", "program": "VASP 6.6.1", "values": {"formation energy": -3.284}, "volume_above_measured_percent": 6.0, "notes_on_the_results": {"notes": ["Its formation energy is from double hcp La (space group P6_3/mmc, antiferromagnetic in LAK, unlike the real metal), O₂ molecules and solid Br₂ (space group Cmce)."]}}, {"method": "MS2", "program": "VASP 6.6.1", "values": {"formation energy": -3.109}, "volume_above_measured_percent": 1.0}, {"method": "revTPSS", "program": "VASP 6.6.1", "notes": ["In our tests this functional took one or more elements, which it isn't run on, to energies that seem too low by over 0.1 eV per atom. A compound could do the same."], "values": {"formation energy": -3.068}, "volume_above_measured_percent": 0.1}, {"method": "r²SCAN", "program": "our DFT code", "values": {"formation energy": -3.295, "cohesive energy": 6.0}, "volume_above_measured_percent": 2.6, "vCPU_hours": 0.034, "longest_run": "Our DFT code, r²SCAN single point (6 atoms, 64 k-points, spin-polarised): 9 s on 4 vCPUs (AMD EPYC)"}, {"method": "r²SCAN", "program": "VASP 6.6.1", "values": {"formation energy": -3.306, "cohesive energy": 5.99}, "volume_above_measured_percent": 2.4}, {"method": "r²SCAN", "program": "ABINIT 10.8.3", "notes": ["With this program's PAW files, the formation energies of some oxides, nitrides and fluorides lay 0.04 to 0.07 eV per atom from another program's in tests."], "values": {"formation energy": -3.273}, "volume_above_measured_percent": 2.6}, {"method": "r²SCAN+D3", "program": "our DFT code", "values": {"formation energy": -3.328}, "volume_above_measured_percent": -0.2, "vCPU_hours": 0.043, "longest_run": "Our DFT code, r²SCAN+D3 single point (6 atoms, 294 k-points): 12 s on 4 vCPUs (Intel Xeon)"}, {"method": "r²SCAN+D4", "program": "our DFT code", "values": {"formation energy": -3.333}, "volume_above_measured_percent": 0.6, "vCPU_hours": 0.038, "longest_run": "Our DFT code, r²SCAN+D4 relaxation (6 atoms, 64 k-points, 6 steps): 9 s on 4 vCPUs (Intel Xeon)"}, {"method": "r²SCAN+rVV10", "program": "our DFT code", "values": {"formation energy": -3.334, "cohesive energy": 6.19}, "volume_above_measured_percent": -0.5, "vCPU_hours": 0.044, "longest_run": "Our DFT code, r²SCAN+rVV10 single point with band energies (6 atoms, 64 k-points, bands at 66 k-points): 12 s on 4 vCPUs (Intel Xeon)"}, {"method": "SCAN", "program": "VASP 6.6.1", "values": {"formation energy": -3.317}, "volume_above_measured_percent": 1.4}], "hybrid functionals": [{"method": "B3LYP", "program": "our DFT code", "caution": "Some of these results are doubtful; see the notes after them.", "values": {"formation energy": -3.291}, "volume_above_measured_percent": 59.9, "vCPU_hours": 0.41, "longest_run": "Our DFT code, B3LYP relaxation (6 atoms, 32 k-points, 19 steps): 50 s on 16 vCPUs (AMD EPYC)"}, {"method": "HSE06", "program": "our DFT code", "values": {"formation energy": -3.165}, "volume_above_measured_percent": 10.7, "vCPU_hours": 0.22, "longest_run": "Our DFT code, HSE06 relaxation (6 atoms, 32 k-points, 7 steps): 17 s on 16 vCPUs (AMD EPYC)"}, {"method": "HSE06", "program": "VASP 6.6.1", "values": {"formation energy": -3.179}, "volume_above_measured_percent": 7.8}, {"method": "HSE06+D3", "program": "our DFT code", "values": {"formation energy": -3.246}, "volume_above_measured_percent": -4.3, "vCPU_hours": 0.17, "longest_run": "Our DFT code, HSE06+D3 relaxation (6 atoms, 32 k-points, 6 steps): 18 s on 16 vCPUs (Intel Xeon)"}, {"method": "HSEsol", "program": "our DFT code", "values": {"formation energy": -3.227}, "volume_above_measured_percent": -2.5, "vCPU_hours": 0.29, "longest_run": "Our DFT code, HSEsol relaxation (6 atoms, 32 k-points, 8 steps): 42 s on 16 vCPUs (AMD EPYC)"}, {"method": "PBE0", "program": "our DFT code", "values": {"formation energy": -3.2}, "volume_above_measured_percent": 9.1, "vCPU_hours": 0.24, "longest_run": "Our DFT code, PBE0 relaxation (6 atoms, 32 k-points, 7 steps): 24 s on 16 vCPUs (Intel Xeon)"}, {"method": "r²SCAN0", "program": "our DFT code", "values": {"formation energy": -3.406}, "volume_above_measured_percent": 1.8, "vCPU_hours": 0.23, "longest_run": "Our DFT code, r²SCAN0 relaxation (6 atoms, 32 k-points, 5 steps): 27 s on 16 vCPUs (AMD EPYC 7R32)"}, {"method": "r²SCANh", "program": "our DFT code", "values": {"formation energy": -3.342}, "volume_above_measured_percent": 2.2, "vCPU_hours": 0.13, "longest_run": "Our DFT code, r²SCANh relaxation (6 atoms, 32 k-points, 4 steps): 10 s on 16 vCPUs (AMD EPYC)"}]}, "without_a_value": [{"methods": ["AM05 in VASP"], "why": "It gave no result. The electrons did not reach self-consistency."}, {"methods": ["r²SCAN-L in VASP"], "why": "Our set-up doesn't run it."}, {"methods": ["OFR2 in VASP"], "why": "Our set-up doesn't run it."}], "notes_on_the_results": {"notes_on_several_methods": [{"methods": ["BLYP", "PBE", "revPBE", "RPBE", "B3LYP"], "note": "Its relaxation moved far from the starting structure, so its bonding may differ from the real crystal's."}]}}